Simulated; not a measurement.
{"formula": "Ti2CS", "space_group": "P6_3/mmc", "property": "the elastic constants, and the bulk, shear and Young's moduli", "method": {"name": "small strains, starting from the crystal as relaxed in SCAN", "program": "VASP 6.6.1", "run_in": "SCAN", "as_run": ["VASP strained the relaxed crystal, in SCAN."], "in_general": "The cell is strained slightly along each independent direction, its atoms are relaxed, and the elastic constants are read from the stresses, in the ground state's own method and magnetic order. The moduli are Hill's means for a dense polycrystal at 0 K. They say how a perfect crystal gives at first, and nothing of when it yields or breaks. Our DFT code, VASP or ABINIT gives the forces and stresses, and our own scripts fit the constants to them. Outside our DFT code they also relax the atoms, and they correct VASP's stress for its cutoff."}, "notes": ["VASP strained the relaxed crystal, in SCAN."], "values": {"bulk_modulus_in_GPa": 192, "shear_modulus_in_GPa": 143, "Young's_modulus_in_GPa": 344}, "structure": {"cell": {"a": 3.195, "c": 11.212}, "sites": [["Ti", "4f", "1/3", "2/3", 0.5989], ["C", "2a", 0, 0, 0], ["S", "2c", "1/3", "2/3", 0.25]], "relaxed_in": "SCAN", "starting_structure": "a measured one from the Crystallography Open Database"}, "notes_on_the_results": {"notes": ["Elastic constants in GPa (atoms relaxed under strains of about 2%, x along a and y in the plane of a and b): C₁₁ = 356, C₁₂ = 103, C₁₃ = 106, C₃₃ = 384, C₄₄ = 167.", "A polycrystal, by Hill's mean: bulk modulus 192 GPa, shear modulus 143 GPa, Young's modulus 344 GPa, Poisson's ratio 0.20."]}, "run_times": {"this_calculation": ["The learned potential PET-OMat, finite-difference Hessian to precondition DFT's relaxation, 4 runs (8 atoms): 11 to 12 s each on 4 vCPUs (Intel Xeon), summing to 45 s.", "VASP, SCAN relaxation in a fixed cell for the elastic constants, 2 runs (8 atoms, 2,646 k-points, 3 steps): 5.6 to 5.7 min each on 16 vCPUs (AMD EPYC).", "VASP, SCAN relaxation in a fixed cell for the elastic constants, 2 runs (8 atoms, 2,646 k-points): 24 min (4 steps) and 25 min (3 steps) on 32 vCPUs.", "Together these used 29 vCPU-hours."]}}